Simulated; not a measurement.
{"formula": "Na2ZrMo3O12", "space_group": "C2/c", "property": "spin–orbit splittings at the band edges", "method": {"name": "r²SCAN with spin–orbit coupling", "program": "dft", "known_error": "In our tests on 11 semiconductors with no atom heavier than tellurium, r²SCAN's split-off energies were typically 5% under the measured ones (in Carrier and Wei, arXiv:cond-mat/0403409), while its gaps are usually too narrow, and its spin splittings have had only one test against measurement (Sakano et al., arXiv:1205.3005)."}, "notes": ["The bands, and so the gap, were made self-consistent with spin–orbit coupling, with no atom moved.", "The crystal has an inversion, which with time reversal keeps every level twofold, so no band's spins are split.", "Coordinates of k are in the reciprocal axes of the conventional cell.", "The remaining notes are on the crystal's structure and ground state.", "A real form can lie above another if it is made at high pressure or temperature. DFT can also misrank two forms, as r²SCAN puts rutile above anatase, and hcp Co above bcc.", "In a wide-gap oxide of Ti, V, Nb, Ta, Mo or W, the gap in r²SCAN is typically 0 to 15% below the measured edge of absorption, by our tests."], "caution": "The crystal's structure or ground state is in some doubt; see the notes after the results.", "structure": {"cell": {"a": 16.334, "b": 11.291, "c": 5.014, "beta": 103.75}, "sites": [["Na", "8f", 0.1625, 0.12, 0.4069], ["Zr", "4e", 0, 0.3742, 0.25], ["Mo", "4e", 0, 0.8562, 0.25], ["Mo", "8f", 0.1633, 0.3933, 0.8946], ["O", "8f", 0.0492, 0.23, 0.5222], ["O", "8f", 0.0731, 0.4619, 0.624], ["O", "8f", 0.0785, 0.0561, 0.9462], ["O", "8f", 0.103, 0.3092, 0.0869], ["O", "8f", 0.2184, 0.2958, 0.7441], ["O", "8f", 0.2323, 0.4705, 0.1628]], "relaxed_in": "r²SCAN", "starting_structure": "a measured one from the Crystallography Open Database"}, "values": {"r²SCAN_gap_without_the_coupling_eV": 3.13, "r²SCAN_gap_with_the_coupling_eV": 3.13, "valence_top_at": "near k = (1.12, 0, −0.26)", "conduction_bottom_at": "Γ", "valence_spin_splitting_meV": 0, "valence_spin_splitting_coefficient_α_eV_Å": 0, "conduction_spin_splitting_meV": 0, "conduction_spin_splitting_coefficient_α_eV_Å": 0}, "ground_state": {"method": "r²SCAN", "program": "dft", "energy_above_hull_meV_per_atom": 7, "magnetic_order": "none"}, "notes_on_the_results": {"notes": ["Without the coupling, neither edge is a threefold level that lies clear of the other bands, so no split-off energy is given.", "The remaining notes are on the crystal's structure and ground state.", "The crystal lies 7 meV per atom above another structure of this formula, one built by analogy with a form of Na₂ThMo₃O₁₂, in space group C2/c too but with its atoms arranged differently."]}, "run_times": {"this_property": ["r²SCAN+SOC single point with band energies (36 atoms, 24 k-points, with a search for the band edges over many further k-points): 29 s on 16 vCPUs (AMD EPYC)."]}}